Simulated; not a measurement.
{"formula": "VMnCo4Ga2", "space_group": "R-3m", "property": "magnetic moments under pressure", "method": {"name": "r²SCAN, from cells of slightly less and more volume with the shape and atoms relaxed, at 0 K", "program": "dft", "known_error": "In our tests of r²SCAN on three strongly magnetic metals, the net moment's fall with pressure was within 12% of the measured one in two of them, but three times too small in YFe₂, and in 29 crystals whose d ln m/d ln V was 1 or more, another meta-GGA found no magnetic order in half, and typically differed by a factor of two in the rest."}, "notes": ["The remaining notes are on the crystal's structure and ground state.", "r²SCAN can give a metal moments that are too large, or that the real one lacks, and can choose the wrong order."], "structure": {"cell": {"a": 4.051, "c": 19.766}, "sites": [["V", "3a", 0, 0, 0], ["Mn", "3b", 0, 0, 0.5], ["Co", "6c", 0, 0, 0.1219], ["Co", "6c", 0, 0, 0.3717], ["Ga", "6c", 0, 0, 0.2477]], "relaxed_in": "r²SCAN", "starting_structure": "a guess, made by putting other elements into another crystal's structure, and relaxing or resizing it with learned potentials"}, "values": {"log_moment_slope_with_log_volume": 1.03, "hydrostatic_bulk_modulus_GPa": 188}, "ground_state": {"method": "r²SCAN", "program": "dft", "energy_above_hull_meV_per_atom": 0, "magnetic_order": "antiferromagnetic"}, "notes_on_the_results": {"notes": ["With 2% less and more volume (steps of 0.02 in ln V), and the shape and atoms relaxed, in the same magnetic order, the pressure changes by +3.95 and −3.58 GPa, which is a bulk modulus of 188 GPa. Each 1% of volume changes a by 0.34% and c by 0.32%.", "The integral of the spin density's size, which is 1.12 μB per atom, changes by −2.05% when squeezed and by +2.09% when stretched, so d ln m/d ln V is 1.03."]}, "run_times": {"this_property": ["r²SCAN relaxation in a fixed cell, 5 runs (16 atoms, 432 k-points, spin-polarised): from 21 s (2 steps) to 45 s (3 steps) on 16 vCPUs, summing to 2.5 min."]}}